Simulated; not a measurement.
{"formula": "Na3Li(SO4)2·6H2O", "space_group": "R3c", "property": "relaxed structure and ground state", "method": {"name": "r²SCAN", "program": "dft", "in_general": "The crystal is relaxed with density functional theory in a plane-wave PAW code, using r²SCAN, a meta-GGA functional, with spin. DFT starts from a learned potential's guess (PET-MAD or PET-OMat) where that lies near the starting structure, and from the starting structure too where the guess goes far. A few collinear magnetic orders are tried wherever a moment survives, and the relaxation keeps the starting symmetry unless such an order lowers it. All this is at 0 K, for perfectly ordered crystals, without zero-point energy, spin–orbit coupling, a Hubbard U or long-range dispersion forces."}, "values": {"volume_Å3_per_atom": 9.49, "density_g_per_cm3": 2.06, "formation_energy_eV_per_atom": -1.46, "cohesive_energy_eV_per_atom": 3.91, "band_gap_eV": 5.92, "least_direct_gap_eV": 5.92, "magnetic_order": "none"}, "structure": {"cell": {"a": 8.37, "c": 30.038}, "sites": [["Na", "18b", 0.03, 0.2636, 0], ["Li", "6a", 0, 0, 0.2605], ["H", "18b", 0.0025, 0.3281, 0.8745], ["H", "18b", 0.0378, 0.4379, 0.459], ["H", "18b", 0.1, 0.3397, 0.4249], ["H", "18b", 0.1491, 0.4568, 0.2396], ["S", "6a", 0, 0, 0.1491], ["S", "6a", 0, 0, 0.3985], ["O", "6a", 0, 0, 0.1975], ["O", "6a", 0, 0, 0.4477], ["O", "18b", 0.0613, 0.1893, 0.3816], ["O", "18b", 0.1215, 0.4272, 0.208], ["O", "18b", 0.1444, 0.4282, 0.4496], ["O", "18b", 0.1847, 0.4863, 0.2984]], "relaxed_in": "r²SCAN", "starting_structure": "a calculated one from the Open Quantum Materials Database", "before_relaxation": {"space_group": "R3c", "cell": {"a": 8.251, "c": 29.656}, "sites": [["Na", "18b", 0.03, 0.2608, 0], ["Li", "6a", 0, 0, 0.2619], ["H", "18b", 0.0055, 0.3261, 0.8746], ["H", "18b", 0.0327, 0.4371, 0.4593], ["H", "18b", 0.0995, 0.3383, 0.4242], ["H", "18b", 0.1503, 0.4543, 0.2407], ["S", "6a", 0, 0, 0.1489], ["S", "6a", 0, 0, 0.3978], ["O", "6a", 0, 0, 0.198], ["O", "6a", 0, 0, 0.4479], ["O", "18b", 0.0655, 0.1936, 0.3806], ["O", "18b", 0.121, 0.4247, 0.2082], ["O", "18b", 0.1422, 0.4257, 0.4503], ["O", "18b", 0.1828, 0.4827, 0.2978]]}}, "notes_on_the_results": {"notes": ["Relaxed Na₃Li(SO₄)₂·6H₂O: space group R3c, 64 atoms in the primitive cell, 9.49 Å³ per atom, 2.06 g/cm³", "Neighbours: Na has 6 O at 2.34 to 2.62 Å [NaO₆ octahedron, uneven bonds, angles 78 to 104°]. Li has 4 O (1 at 1.89 and 3 at 1.95 Å) [LiO₄ tetrahedron]. H1, H2 and H4 have 1 O at 0.97 to 0.98 Å, and face 1 O at 1.79 to 1.93 Å (O–H···O 161 to 174°). H3 has 1 O at 0.98 Å, and faces 1 O at 1.72 Å (O–H···O 170°). S1 and S2 have 4 O at 1.46 to 1.49 Å. O1 has 1 S at 1.46 Å and 1 Li at 1.89 Å. O2 has 1 S at 1.48 Å and 3 Na at 2.62 Å. O3 and O6 have 1 S at 1.49 Å and 1 Na at 2.34 to 2.47 Å. O4 has 2 H at 0.97 and 0.98 Å (104° apart) and 2 Na at 2.35 and 2.36 Å (Na–O–Na 101°). O5 has 2 H at 0.98 Å (105° apart), 1 Li at 1.95 Å and 1 Na at 2.40 Å. The shortest Na–Na distance is 3.62 Å and Na–Li 3.75 Å.", "Formation energy: −1.460 eV per atom, from bcc Na (space group Im-3m), bcc Li (space group Im-3m), H₂ molecules, orthorhombic S₈ (space group Fddd) and O₂ molecules.", "Magnetism: no moments survive from a start with parallel spins.", "Band gap (r²SCAN): 5.92 eV, direct, at Γ."]}, "run_times": {"this_calculation": ["The learned potential PET-MAD, first guess at the structure, which DFT may not use (64 atoms): 16 s on 4 vCPUs (Intel Xeon).", "r²SCAN single point, 2 runs (64 atoms): 17 s (25 k-points, spin-polarised) and 33 s (108 k-points) on 16 vCPUs.", "r²SCAN relaxation (64 atoms, 25 k-points, 5 steps): 43 s on 16 vCPUs (AMD EPYC).", "r²SCAN single point with band energies, 2 runs (64 atoms, 25 k-points): 8 s (bands at 4 k-points) and 41 s (bands at 26 k-points) on 16 vCPUs (AMD EPYC).", "Together these used 39 vCPU-minutes."]}}